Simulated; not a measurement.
{"material": "amorphous Si₄₃N₃₄C₂₃ at 2.397 g/cm³", "family": "covalent amorphous films", "design": {"base": "Si", "second": "C", "second_percent": 23, "third": "N", "third_percent": 34, "fourth": null, "fourth_percent": 0, "packing": 83}, "nominal_atomic_percent": {"C": 23.0, "N": 34.0, "Si": 43.0}, "method": "One cell of this glass, which learned potentials quenched from the melt and DFT then relaxed. One cell's values scatter about the glass's. Springs hindered gas molecules from forming while it was hot, and where there is Si they also hinder any O from bonding to C or H. The density is an input. So fast a quench leaves far more dangling bonds than a real film has, and the composition may really crystallise or unmix. VASP then calculated the cells in r²SCAN+rVV10 at one k-point, without spin. A cell counts as relaxed if no force is over 0.15 eV/Å. A learned potential proposes how the ions follow a strain or a field, and directions in which it slides are pinned. That can leave one cell's modulus a fifth too high. The moduli are Voigt's averages, an upper bound. Neighbours are counted within 0.4 Å of the sum of their covalent radii but not across four-membered rings, and their means are over the atoms other than hydrogen. The mean bond length averages each kind of bond's median, and leaves out bonds to hydrogen. The formation energy is from the elements' crystals and molecules, whose runs had their own cutoff and k-meshes, with no correction. The electrons' responses are plain r²SCAN's. The spectrum is of independent electrons on a finer mesh, with the empty bands raised by HSE06's shift. The index is at 633 nm, from ε∞ in a finite field, with that spectrum's dispersion. A defect's absorption can pull a cell's index below √ε∞.", "check_against_measurements": {"summary": "Against measurements on deposited films, at their measured densities, this method's mean error, and its root-mean-square error in a change, were: Young's modulus 15% high and 31% (9 cases, and 4 with no value); index 31% high and 76% (10 cases, and 7 with no value); dielectric constant κ 4% low and 23% (13 cases, and 1 with no value). Over amorphous materials of all sorts, they were 1% high and 2% for 50 bond lengths, and 1% high and 13% for 53 coordination numbers. The index did no better than predicting no change. No formation energy or thermal conductivity was compared.", "properties": {"Young's modulus": {"bar": "missed, with an error in a change of 31%, against a bar of 22% and 143% for predicting no change", "least_change_taken_as_resolved": "37%"}, "dielectric constant κ": {"bar": "missed, with an error in a change of 23%, against a bar of 15% and 40% for predicting no change", "least_change_taken_as_resolved": "27%"}, "mean bond length": {"bar": "missed, with an error in a change of 2.7% among films, against a bar of 2% and 22% for predicting no change", "least_change_taken_as_resolved": "4%"}, "mean coordination number": {"bar": "missed, with an error in a change of 13% (15% among films), against a bar of 10% and 69% for predicting no change", "least_change_taken_as_resolved": "17%"}}, "failed": {"refractive index": "an error in a change of 76%, against a bar of 3.5% and 18% for predicting no change"}}, "atoms_in_the_cell": {"C": 23, "N": 34, "Si": 43}, "density_g_per_cm3": 2.397, "youngs_modulus_gpa": 187.61, "mean_coordination": 3.5, "mean_bond_length_angstrom": 1.817, "formation_energy_ev_per_atom": -0.321, "pressure_gpa": -8.606, "bulk_modulus_gpa": 105.721, "shear_modulus_gpa": 77.896, "failures": [], "structure_from_the_learned_potential": {"cubic_cell_side_angstrom": 11.074, "positions_angstrom": {"C": [[8.692, 6.889, 0.334], [1.932, 9.387, 8.449], [5.226, 2.155, 8.496], [8.576, 2.227, 3.889], [1.838, 10.657, 7.999], [1.081, 6.539, 7.518], [0.271, 5.513, 0.023], [8.764, 2.494, 9.301], [8.73, 7.709, 1.347], [8.079, 9.433, 6.094], [8.147, 7.39, 10.062], [5.892, 8.216, 10.521], [4.612, 2.978, 4.786], [10.081, 1.939, 4.488], [9.027, 8.291, 2.504], [8.771, 3.694, 1.005], [4.857, 7.195, 3.386], [3.259, 0.484, 10.205], [8.598, 10.302, 4.855], [2.574, 8.278, 5.502], [4.801, 2.479, 0.631], [9.637, 2.444, 1.031], [7.195, 8.597, 10.376]], "N": [[9.295, 6.905, 7.271], [6.094, 0.236, 10.914], [5.57, 6.878, 10.177], [3.342, 5.149, 10.652], [6.115, 0.491, 5.629], [9.483, 0.62, 7.033], [0.331, 9.428, 0.178], [9.372, 5.44, 2.832], [6.705, 7.081, 7.594], [4.275, 1.821, 7.466], [3.341, 0.163, 5.522], [9.874, 9.362, 8.676], [1.31, 1.949, 6.373], [2.923, 4.111, 7.093], [9.962, 10.868, 2.34], [7.772, 6.74, 4.79], [3.779, 7.126, 8.154], [1.006, 8.921, 2.968], [0.479, 10.357, 5.405], [3.216, 7.949, 10.907], [7.1, 10.963, 2.793], [6.563, 4.592, 3.315], [0.088, 4.64, 6.036], [8.914, 10.97, 10.597], [5.001, 6.042, 5.702], [7.089, 4.603, 9.256], [0.085, 0.792, 9.893], [5.363, 1.964, 1.84], [3.202, 10.358, 10.662], [10.638, 7.363, 4.903], [7.181, 10.534, 8.306], [5.111, 9.033, 6.467], [2.644, 5.416, 4.98], [4.856, 9.844, 1.737]], "Si": [[2.321, 7.869, 7.4], [7.349, 10.429, 10.064], [0.509, 6.715, 9.588], [6.9, 6.326, 9.177], [8.782, 10.243, 7.638], [4.617, 1.421, 5.765], [1.816, 4.709, 0.312], [4.747, 8.947, 3.192], [3.895, 9.617, 5.3], [9.288, 6.912, 3.808], [1.702, 5.145, 6.448], [9.613, 7.634, 8.858], [8.143, 3.793, 10.323], [8.589, 10.019, 3.028], [10.89, 2.93, 5.923], [1.762, 8.732, 10.296], [8.202, 4.046, 2.897], [9.149, 2.275, 7.484], [2.569, 2.504, 7.578], [1.69, 1.023, 9.248], [9.667, 1.487, 10.548], [6.453, 10.158, 6.709], [7.393, 0.7, 4.384], [11.056, 9.563, 1.884], [6.893, 3.028, 8.202], [9.827, 1.543, 2.588], [10.682, 6.389, 6.398], [3.872, 6.667, 9.927], [4.399, 9.182, 0.167], [7.944, 7.52, 6.377], [5.11, 7.334, 7.054], [3.567, 6.828, 4.674], [5.163, 3.401, 3.086], [5.901, 0.24, 1.604], [1.717, 0.224, 6.208], [3.892, 4.02, 1.028], [4.948, 1.424, 10.186], [10.407, 10.273, 10.073], [0.834, 8.726, 4.62], [6.188, 6.13, 4.191], [3.939, 4.408, 5.661], [9.74, 5.405, 1.012], [10.068, 0.217, 5.38]]}}, "structure_relaxed_by_dft": {"cubic_cell_side_angstrom": 11.074, "positions_angstrom": {"C": [[8.702, 7.132, 0.189], [1.951, 9.415, 8.461], [5.319, 2.065, 8.56], [8.608, 2.207, 3.933], [1.856, 10.689, 8.012], [1.069, 6.556, 7.516], [0.282, 5.558, 11.004], [8.776, 2.583, 9.332], [8.845, 7.82, 1.247], [8.082, 9.43, 6.091], [8.11, 7.47, 9.94], [5.849, 8.221, 10.476], [4.617, 2.987, 4.813], [10.14, 1.928, 4.536], [9.286, 8.339, 2.423], [8.376, 3.223, 1.12], [4.825, 7.194, 3.405], [3.182, 0.48, 10.263], [8.613, 10.293, 4.857], [2.575, 8.27, 5.516], [4.678, 2.415, 0.687], [9.416, 2.306, 1.099], [7.125, 8.634, 10.283]], "N": [[9.303, 6.902, 7.213], [6.08, 0.248, 10.919], [5.557, 6.863, 10.153], [3.344, 5.148, 10.683], [6.138, 0.49, 5.619], [9.486, 0.639, 7.05], [0.309, 9.378, 0.179], [9.278, 5.407, 2.598], [6.713, 7.073, 7.544], [4.324, 1.845, 7.506], [3.37, 0.171, 5.547], [9.892, 9.38, 8.653], [1.358, 1.956, 6.406], [2.94, 4.113, 7.148], [9.998, 10.857, 2.377], [7.794, 6.752, 4.704], [3.777, 7.13, 8.146], [1.13, 8.952, 2.96], [0.505, 10.346, 5.42], [3.199, 7.928, 10.918], [7.123, 10.965, 2.788], [6.549, 4.579, 3.332], [0.109, 4.633, 6.061], [8.878, 10.959, 10.57], [5.011, 6.04, 5.703], [7.12, 4.614, 9.285], [0.057, 0.792, 9.941], [5.299, 1.962, 1.85], [3.136, 10.345, 10.737], [10.656, 7.309, 4.826], [7.171, 10.549, 8.289], [5.108, 9.038, 6.456], [2.659, 5.401, 5.026], [4.859, 9.845, 1.747]], "Si": [[2.313, 7.893, 7.404], [7.313, 10.445, 10.035], [0.539, 6.755, 9.492], [6.89, 6.313, 9.136], [8.783, 10.261, 7.635], [4.641, 1.428, 5.781], [1.817, 4.844, 0.387], [4.617, 8.926, 3.164], [3.887, 9.614, 5.294], [9.319, 6.867, 3.699], [1.719, 5.149, 6.486], [9.615, 7.655, 8.782], [8.32, 4.002, 10.436], [8.618, 10.009, 3.031], [10.926, 2.916, 5.975], [1.779, 8.783, 10.312], [8.165, 3.967, 2.889], [9.16, 2.326, 7.491], [2.603, 2.501, 7.634], [1.66, 1.046, 9.298], [9.606, 1.473, 10.504], [6.457, 10.154, 6.695], [7.429, 0.702, 4.408], [11.013, 9.446, 1.931], [7.022, 3.02, 8.36], [9.88, 1.487, 2.72], [10.689, 6.372, 6.348], [3.865, 6.662, 9.916], [4.377, 9.173, 0.172], [7.956, 7.524, 6.32], [5.11, 7.342, 7.046], [3.569, 6.815, 4.719], [5.152, 3.434, 3.128], [5.906, 0.218, 1.614], [1.74, 0.227, 6.227], [3.86, 4.056, 1.045], [4.887, 1.365, 10.215], [10.393, 10.25, 10.094], [0.883, 8.72, 4.593], [6.189, 6.137, 4.159], [3.964, 4.411, 5.716], [9.673, 5.527, 0.743], [10.092, 0.197, 5.416]]}}, "run_times": ["melt and quenches on learned NEPs in LAMMPS, and an anneal on PET-MAD-S 1.6, 6 runs (100 atoms): 3,856 to 4,401 s each on 4 vCPUs (AMD EPYC, Intel Xeon).", "r²SCAN+rVV10 relaxation in VASP, 6 runs (100 atoms): 387 to 4,501 s each on 16 vCPUs (AMD EPYC, Intel Xeon).", "r²SCAN response to a field in VASP, with no result, 2 runs: 91 to 93 s each on 16 vCPUs (AMD EPYC).", "r²SCAN+rVV10 elastic constants in VASP, 6 runs (100 atoms): 861 to 1,676 s each on 16 vCPUs (AMD EPYC, Intel Xeon).", "HSE06 levels in VASP, 4 runs (100 atoms): 170 to 1,177 s each on 16 vCPUs (AMD EPYC, Intel Xeon).", "r²SCAN optical spectrum in VASP, 4 runs (100 atoms): 576 to 1,031 s each on 16 vCPUs (AMD EPYC).", "r²SCAN response to a field in VASP, 2 runs (100 atoms): 959 to 1,262 s each on 16 vCPUs (AMD EPYC, Intel Xeon).", "r²SCAN response to a field in VASP (again, by damped steps, as the Born charges had missed their sum rule) (100 atoms): 5,055 s on 16 vCPUs (AMD EPYC).", "r²SCAN+rVV10 force constants in VASP (100 atoms): 468 s on 16 vCPUs (Intel Xeon).", "r²SCAN response to a field in VASP (again, by damped steps, as the Born charges had missed their sum rule), with no result: 10,491 s on 16 vCPUs (AMD EPYC)."]}